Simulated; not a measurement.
{"formula": "MgZnO2", "space_group": "Pmc2_1", "property": "point defect", "of": {"defect": "Zn on Mg's site"}, "method": {"name": "r²SCAN supercell at one k-point, searched from several starting structures in PBEsol, corrected for its size, and set against HSE06's band edges", "program": "VASP 6.6.1, with our DFT code for the band edges and the permittivity, and pydefect 0.10.1 for the correction", "known_error": "This sort of defect wasn't checked systematically, but donors' levels deeper than 0.1 eV were 0.4 eV from measured ones on average, and anion vacancies' 0.6 eV; formation energies were 0.5 eV off for Schottky and Frenkel pairs, nearly all in halides, and a like calculation of neutral oxygen vacancies was 0.8 eV off."}, "notes": ["Charges from +2 to −2 were calculated, in a supercell of 64 atoms whose images lie 10.0 Å apart. There, at one mean-value k-point, away from Γ, VASP relaxed 23 defect structures with PBEsol, and then, with r²SCAN, the best at each charge that the defect held. A relaxation stops, often at its first step in the second functional, once it is predicted to gain under 4 meV more in the first or 8 meV in the second, and that gain is counted. One that runs out of steps may have up to 50 meV left. The size correction (after Kumagai and Oba) uses a static permittivity of 6.5 to 7.7 by axis.", "An electron that might trap itself beside it wasn't sought. Only the nearest neighbours are listed, so longer bonds may be left out.", "The remaining notes are on the crystal's structure and ground state.", "The gap in r²SCAN is typically 20 to 30% too narrow, by our tests."], "caution": "Some of these results are doubtful; see the notes after them.", "values": {"stable_charges": null, "transition_levels": null, "formation_energy_with_fermi_level_at_valence_band_top_eV": null, "formation_energy_with_fermi_level_in_mid_gap_eV": null}, "structure": {"cell": {"a": 3.265, "b": 5.614, "c": 5.153}, "sites": [["Mg", "2a", 0, 0.1706, 0], ["Zn", "2b", 0.5, 0.3329, 0.5002], ["O", "2a", 0, 0.1638, 0.6163], ["O", "2b", 0.5, 0.3324, 0.1146]], "relaxed_in": "r²SCAN", "starting_structure": "an ordered model of a disordered alloy, made by putting other elements into a structure from the Materials Project or the Crystallography Open Database and relaxing it with the learned potential PET-OMat"}, "ground_state": {"method": "r²SCAN", "program": "our DFT code", "energy_above_hull_meV_per_atom": 51, "magnetic_order": "none"}, "notes_on_the_results": {"notes": ["The band edges are HSE06's, by our DFT code, 3.9 eV apart. Aligned by the mean electrostatic potential, HSE06's valence-band top lies 0.91 eV below r²SCAN's, and its conduction-band bottom 0.29 eV above r²SCAN's, whose gap is 2.66 eV with the supercell's settings. Unless it is said below, a deep level stays put while those edges move, so its depth changes by that edge's shift.", "The defect's levels aren't settled, since the search for a trapped hole found only one that has at most a quarter of its orbital on any one atom, and whose depth this method can't give.", "What follows is what came out all the same, and none of it is settled. The states that are counted give no level in the gap.", "At a charge of 0, it has 4 O at 1.97 Å, where Mg had 4 O at 1.97 Å.", "Formation energy, not settled: −0.12 eV with the Fermi level in mid-gap (−0.12 eV at the valence-band top and −0.12 eV at the conduction-band bottom), under the conditions of growth that favour the defect most, with chemical potentials, counted from the elements at 0 K, of 0.00 eV for Zn and −2.67 eV for Mg, in equilibrium with solid ZnO from the Materials Project. Where the energy is below zero, the defect would form until it had moved the Fermi level. These energies put the crystal 51 meV per atom above its competing phases of other formulas, so it is taken as level with them, which narrows the chemical potentials' range or fixes them.", "These further numbers aren't settled. At a charge of +1 the search for a trapped hole found one that is bound by 0.29 eV, but only 20% of it lies on its leading atom. The distortion that traps the hole costs 0.59 eV, so that its light would peak at 2.98 eV.", "Another form of this crystal is 1 meV per atom lower, so this one may be unstable to a distortion that this supercell can't hold."]}, "run_times": {"this_property": ["Our DFT code, r²SCAN single point (8 atoms, 90 k-points): 12 s on 4 vCPUs (Intel Xeon).", "Our DFT code, HSE06 single point with band energies (8 atoms, 108 k-points, bands at 4 k-points): 38 s on 16 vCPUs (AMD EPYC).", "Our DFT code, r²SCAN single point with band energies (8 atoms, 250 k-points, bands at 4 k-points): 14 s on 4 vCPUs (Intel Xeon).", "Our DFT code, r²SCAN DFPT Γ-point phonons, permittivity and Born charges with their ground state (8 atoms, 160 k-points, further k-points of its own for the field's response): 16 s on 16 vCPUs (AMD EPYC).", "pydefect, finite-size charge corrections, 28 runs: 2 to 3 s each on 4 vCPUs (AMD EPYC), summing to 69 s.", "Its runs, timed or not, include those on the perfect crystal, and any on an element, but not those behind its hull of competing phases."]}}